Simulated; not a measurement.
{"formula": "Y2C2Se", "space_group": "C2/c", "property": "Bader charges", "method": {"name": "r²SCAN, with Bader's analysis of the density", "program": "our DFT code", "known_error": "In our tests on over 100 crystals, our DFT code's and VASP's mean charges of an element differed by 0.01 e in the median, and by about 0.3 e at most, in perchlorates, where our DFT code's match a calculation with all the electrons."}, "notes": ["A Bader charge is not an oxidation state: in a salt it's usually smaller, and in an alloy it also counts how the atoms share the space.", "Our own script averages the atoms' charges, and gives any maximum of the density on a bond between two like atoms of a non-metal or metalloid to those atoms.", "Electrons between the atoms, as in an electride, count as an atom's unless the density has a maximum there."], "structure": {"cell": {"a": 13.625, "b": 4.021, "c": 6.852, "beta": 102.79}, "sites": [["Y", "8f", 0.144, 0.1863, 0.1405], ["C", "8f", 0.2266, 0.3725, 0.534], ["Se", "4e", 0, 0.7168, 0.25]], "relaxed_in": "r²SCAN", "starting_structure": "a calculated one from the Alexandria database"}, "values": {"mean_charges_e": {"Y": 1.88, "C": -1.15, "Se": -1.46}, "mean_basin_volumes_Å3": {"Y": 14.8, "C": 14.7, "Se": 32.5}}, "ground_state": {"method": "r²SCAN", "program": "our DFT code", "energy_above_hull_meV_per_atom": 33, "magnetic_order": "none"}, "notes_on_the_results": {"notes": ["The remaining notes are on the crystal's structure and ground state.", "The crystal lies 33 meV per atom above another structure of this formula, one from our own calculations in space group C2/m."]}, "run_times": {"this_property": ["Our DFT code, r²SCAN single point with Bader charges (10 atoms, 540 k-points): 14 s on 16 vCPUs (AMD EPYC)."]}}